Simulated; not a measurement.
{"title": "First ligand exchange, on amorphous InGaZnO₄ with 6.9 OH per nm²: GaEt₃ binds at O–H and loses Et as C₂H₆", "sort": "first ligand exchange", "process": "Steps of this sort occur in a precursor's half-cycle of atomic layer deposition. These molecules and this surface are one of many combinations that were calculated for comparison, and need not be a working process.", "equation": "O–H* + GaEt₃ → O–GaEt₂* + C₂H₆", "notation": "A star marks what is bound to the surface. Et is ethyl.", "surface": "amorphous InGaZnO₄ with 6.9 OH per nm²", "molecules": ["GaEt₃, triethylgallium (TEGa)", "C₂H₆, ethane"], "series": [{"series": "on several surfaces: GaEt₃ binds at X–H and loses Et as C₂H₆", "what_changes": "the surface", "here": "amorphous InGaZnO₄ with 6.9 OH per nm²"}, {"series": "on amorphous InGaZnO₄ with 6.9 OH per nm²: MEt₃ binds at O–H and loses Et as C₂H₆", "what_changes": "the central atom M", "here": "Ga"}, {"series": "on amorphous InGaZnO₄ with 6.9 OH per nm²: GaL₃ binds at O–H and loses L as HL", "what_changes": "the ligand L", "here": "Et"}, {"series": "on amorphous InGaZnO₄ with 6.9 OH per nm²: GaEt₃ loses one Et after another, the first as it arrives from the gas", "what_changes": "the number of ligands already lost", "here": 0}], "method": {"slab": "The slab was cut from a glass that the learned potential PET-MAD-S 1.6 quenched from the melt, and that r²SCAN+rVV10 relaxed to zero stress. Its lower part is held, and carries three split water molecules. That potential placed the water, and annealed the slab, and r²SCAN+rVV10 then chose among several forms. This is one patch of 1.2 nm² of one glass, whose sites differ from each other and from other patches'. For this record DFT relaxed all but the 49 held atoms of the slab's 105 (Ga₁₂In₁₂Zn₁₂H₁₄O₅₅), in a periodic cell of 10.83 by 10.76 Å at 88° (1.16 nm²) that is 30 Å high. Any DFT that went into making the slab beforehand, as for its lattice constants, was done in our DFT code, another plane-wave PAW code.", "dft": "Plane-wave PAW DFT in VASP 6.6.1, with a cutoff of 500 eV, the Γ point alone, Gaussian smearing of 0.01 eV and a dipole correction. Each gas is one molecule in a box, at the same cutoff. The PAW datasets are VASP's C_GW_new, Ga_d, H_GW, In_d, O_GW_new and Zn_GW, whose projectors are applied in real space on slabs. Structures were converged on r²SCAN+rVV10's own forces, to 0.03 eV/Å unless a doubt says otherwise, by our optimiser, in which a learned potential only chooses the next point. Each energy is then a single point from a fresh start, with its total moment held at a whole number. Where a closed shell on a slab had orbitals that polarise easily, or a narrow gap, a start with opposed moments was tried too, and a triplet if that won, if the gap was narrow or, in r²SCAN+rVV10, if one atom had filled and empty levels close together. A molecule with a small gap was tried at other total moments. Other methods began from r²SCAN+rVV10's moments, and on a slab kept an open shell's total. The lowest state is given, and that search can miss a lower one. The values in HSE06-D3(BJ), rev-vdW-DF2 and RPBE are such single points on r²SCAN+rVV10's structures, and not those methods' own minima or saddles. RPBE has no dispersion term, so can put a state that dispersion binds, as it does a large adsorbed molecule, far too high. Short launches in RPBE start each run, seed its spins, and print the charges of r²SCAN+rVV10's orbitals, which they then hold still. Their energies and forces, of which VASP can warn, aren't used.", "search": "Paths were searched with the potential PET-MAD (PET-MAD-S 1.6, learned from r²SCAN without spin), with D3(BJ) added. From 32 choices of reacting atoms it relaxed 216 poses with the bonds half made, tried to climb from 32 of them to saddles, and drove the bonds from 20 other starts, and found 46 paths, repeats included. The choices were of these sorts: at an OH bonded to one Ga, with that group's own hydrogen; at an OH bonded to two Zn, with that group's own hydrogen; at an OH bonded to one Ga and one In, with that group's own hydrogen; at an OH bonded to one Ga, with the proton of a neighbour, an OH bonded to one Ga; at an OH bonded to two Zn, with the proton of a neighbour, an OH bonded to one In and one Zn; at an OH bonded to one Ga, with the proton of a neighbour, an OH bonded to two Zn; at an OH bonded to one Ga and one In, with the proton of a neighbour, an OH bonded to one Ga and one In; at an OH bonded to one Ga and one In, with that group's own hydrogen, from a start that also touches an OH bonded to two Zn; and 3 more. A second learned potential made 192 further searches for saddles and relaxed 200 poses of the adsorbed gas. The path that is given began as the second potential's proposal. 10 of the lowest paths were then tried in DFT. The record gives one that runs downhill from the gas if there is one, and otherwise the lowest, preferring those without side reactions. Each saddle has a negative curvature in DFT, and was followed down on both sides. A lower path, or another reaction altogether, may exist. Any barrier between the gas and the path's start wasn't searched for in DFT.", "zero_point_terms": "They are harmonic, from the vibrations of 14 atoms at and around the reacting bonds, with all the others held. Each is for r²SCAN+rVV10's own states, and needn't suit a method whose value is between others. None is given for a value whose free molecule isn't wholly among those atoms. DFT's are from central differences of 0.03 Å, which soften the turning of an X–H, so that a free H₂'s or HF's reads up to about 200i cm⁻¹. "}, "known_errors": ["This sort of step missed our check against measurements. Against 4 measured apparent activation energies, of silanes with silica's OH and of water with Al–CH₃, with zero-point terms added, r²SCAN+rVV10 was off by 0.27 eV on average (31% of their mean size), and too low in 2. On the same structures the error was 0.26 eV (30%) in HSE06-D3(BJ), 0.28 eV (33%) in rev-vdW-DF2, 0.48 eV (56%) in RPBE. Of 5 differences over 0.3 eV between those cases, r²SCAN+rVV10 had the right sign in 3, and was off by 0.45 eV (55%) on average. One reference was measured in supercritical CO₂, and one is our slope through two measured rates. No barrier of a metal precursor, or on a nitride, was checked. As a rough test of energies, one molecule's ligand exchanges in r²SCAN+rVV10 released this share of a whole cycle's measured heat, which includes the film's condensation: 72% for Al₂O₃. These checks, and any counts of repeated searches, are from calculations in our DFT code, another code. On our DFT code's structures for 81 cases, VASP's barriers and energies differed from that code's by a mean 0.016 eV in r²SCAN+rVV10 (1.4% of their mean size), by 0.009 eV or less in HSE06-D3(BJ) and RPBE (under 1%), and by 0.031 eV in rev-vdW-DF2 (3%). In the 38 quickest of 64 cases that were repeated whole, r²SCAN+rVV10's values differed by a median 0.013 eV (1%). But three of those searches ended with another path or site, and had values up to fourfold, or 1.5 eV, apart.", "In 97 random steps of this kind, searched with one potential, a second search with twice the tries found a path more than 0.1 eV lower, or one with no barrier, in 16, where barriers averaged 0.9 eV. Three slower ones hadn't ended, and neither search can find a mechanism that wasn't among its routes.", "In our DFT code, a finer k-mesh moved barriers and reaction energies by under 0.01 eV on average (under 1%), and by 0.17 eV at most.", "Energies are electronic ones, extrapolated to no smearing, with no zero-point, thermal or entropy terms and no spin–orbit coupling. They hold for this slab and coverage, and the slab's size wasn't varied for this case."], "reacting_bonds": {"site_and_mechanism": "at an OH bonded to one Ga and one In, with that group's own hydrogen, from a start that also touches an O atom bonded to two Ga and one Zn", "bonds_to_form": ["H96–C115", "Ga106–O82"], "bonds_to_break": ["O82–H96", "Ga106–C115"], "pairs_that_the_search_drew_together": ["Ga106–O69"]}, "outcome": "One saddle was found on the path.", "values": [{"quantity": "barrier", "definition": "The energy of the saddle less that of the adsorbed complex. The path itself starts 0.20 eV above the latter, and no barrier between those two was calculated.", "eV": {"r²SCAN+rVV10": 0.61, "HSE06-D3(BJ)": 0.66, "rev-vdW-DF2": 0.49, "RPBE": 0.48}, "agreement": "The slab's 3 methods with dispersion span 0.17 eV, or 28% of r²SCAN+rVV10's value.", "zero_point_term_to_add_eV": {"r²SCAN+rVV10": -0.11}}, {"quantity": "saddle's energy from the gas", "definition": "The energy of the saddle less that of the reactants apart. It's negative where the saddle lies below the gas's level.", "eV": {"r²SCAN+rVV10": -0.98, "HSE06-D3(BJ)": -0.89, "rev-vdW-DF2": -0.79, "RPBE": 0.63}, "agreement": "The slab's 3 methods with dispersion agree on the sign, and span 0.19 eV, or 19% of r²SCAN+rVV10's value. RPBE, without dispersion, has the opposite sign to r²SCAN+rVV10."}, {"quantity": "reverse barrier", "definition": "The energy of the saddle less that of the path's end.", "eV": {"r²SCAN+rVV10": 1.69, "HSE06-D3(BJ)": 1.72, "rev-vdW-DF2": 1.58, "RPBE": 1.6}, "agreement": "The slab's 3 methods with dispersion span 0.14 eV, or 8% of r²SCAN+rVV10's value.", "zero_point_term_to_add_eV": {"r²SCAN+rVV10": -0.14}}, {"quantity": "largest rise", "definition": "Each method's own largest rise from one state to a later one, between the reactants and the products, among the states that it calculated. In r²SCAN+rVV10 it's from the adsorbed complex to the saddle.", "eV": {"r²SCAN+rVV10": 0.61, "HSE06-D3(BJ)": 0.66, "rev-vdW-DF2": 0.49, "RPBE": 0.63}, "agreement": "The slab's 3 methods with dispersion span 0.17 eV, or 28% of r²SCAN+rVV10's value.", "zero_point_term_to_add_eV": {"r²SCAN+rVV10": -0.11}}, {"quantity": "adsorption energy", "definition": "The energy of the adsorbed complex less that of the reactants apart. It's negative where the gas binds, before it reacts. Places near the reacting sites were searched, and DFT also began from the lowest pose of a separate search over the whole face.", "eV": {"r²SCAN+rVV10": -1.58, "HSE06-D3(BJ)": -1.55, "rev-vdW-DF2": -1.29, "RPBE": 0.15}, "agreement": "The slab's 3 methods with dispersion agree on the sign, and span 0.29 eV, or 18% of r²SCAN+rVV10's value. RPBE, without dispersion, has the opposite sign to r²SCAN+rVV10."}, {"quantity": "reaction energy", "definition": "The energy of the products apart less that of the reactants apart. It's negative where the step releases energy. The surface after was relaxed from this path's end, and may not be in its lowest form.", "eV": {"r²SCAN+rVV10": -2.32, "HSE06-D3(BJ)": -2.27, "rev-vdW-DF2": -2.12, "RPBE": -1.34}, "agreement": "The slab's 3 methods with dispersion agree on the sign, and span 0.20 eV, or 9% of r²SCAN+rVV10's value. RPBE, without dispersion, has the same sign as r²SCAN+rVV10."}, {"quantity": "reaction energy to the lowest product found", "definition": "The same equation's energy, to the lowest product of a separate search over sites and conformers, which a learned potential proposed and DFT relaxed. No path to that product was calculated. This case's series take this value. Its route or site, before it relaxed: at an OH bonded to one Ga and one In, with that group's own hydrogen, from a start that also touches an O atom bonded to two Ga and one Zn. In it O69 is bonded to Zn73, Ga81, Ga106 and Ga84; O82 is bonded to Ga84, Ga106 and In63; Ga106 is bonded to O82, C122, C115 and O69.", "eV": {"r²SCAN+rVV10": -2.37, "HSE06-D3(BJ)": -2.32, "rev-vdW-DF2": -2.17, "RPBE": -1.31}, "agreement": "The slab's 3 methods with dispersion agree on the sign, and span 0.20 eV, or 8% of r²SCAN+rVV10's value. RPBE, without dispersion, has the same sign as r²SCAN+rVV10."}, {"quantity": "reaction energy before anything leaves", "definition": "The energy of the path's end less that of the reactants apart.", "eV": {"r²SCAN+rVV10": -2.66, "HSE06-D3(BJ)": -2.61, "rev-vdW-DF2": -2.37, "RPBE": -0.97}, "agreement": "The slab's 3 methods with dispersion agree on the sign, and span 0.29 eV, or 11% of r²SCAN+rVV10's value. RPBE, without dispersion, has the same sign as r²SCAN+rVV10."}, {"quantity": "desorption energy of what leaves", "definition": "The energy of the products apart less that of the path's end. It includes the surface's relaxation afterwards, and no barrier to it was searched for.", "eV": {"r²SCAN+rVV10": 0.35, "HSE06-D3(BJ)": 0.34, "rev-vdW-DF2": 0.26, "RPBE": -0.37}, "agreement": "The slab's 3 methods with dispersion agree on the sign, and span 0.09 eV, or 26% of r²SCAN+rVV10's value. RPBE, without dispersion, has the opposite sign to r²SCAN+rVV10."}], "rate_constants": {"about": "log₁₀ of rates in s⁻¹ over one saddle at one site, by harmonic transition-state theory. Each takes its method's energies, and r²SCAN+rVV10's quantum vibrations of the atoms that the zero-point terms cover, with those under 50 cm⁻¹ raised to that. The spread is that of the methods with dispersion. It isn't the whole error, since tunnelling, other paths, anharmonic motion and the other atoms' entropy are left out. None is given where a barrier is too low for the theory, or from a molecule that the method binds by under 3kT. They haven't been checked against measurements, and aren't rates of growth or etching.", "tables": [{"of": "From the adsorbed complex over the saddle. The molecule can desorb instead, so this doesn't rank gases by how readily they react.", "rates": [{"celsius": 100, "log10_per_second": {"r²SCAN+rVV10": 5.7, "HSE06-D3(BJ)": 5.0, "rev-vdW-DF2": 7.3, "RPBE": null}, "spread_in_decades": 2.3}, {"celsius": 200, "log10_per_second": {"r²SCAN+rVV10": 7.2, "HSE06-D3(BJ)": 6.6, "rev-vdW-DF2": 8.4, "RPBE": null}, "spread_in_decades": 1.8}, {"celsius": 300, "log10_per_second": {"r²SCAN+rVV10": 8.1, "HSE06-D3(BJ)": 7.6, "rev-vdW-DF2": 9.1, "RPBE": null}, "spread_in_decades": 1.5}, {"celsius": 400, "log10_per_second": {"r²SCAN+rVV10": 8.7, "HSE06-D3(BJ)": 8.4, "rev-vdW-DF2": 9.6, "RPBE": null}, "spread_in_decades": 1.2}]}, {"of": "Backwards from the path's end over the saddle. The molecule can desorb instead, so this doesn't rank gases by how readily they react.", "rates": [{"celsius": 100, "log10_per_second": {"r²SCAN+rVV10": -8.5, "HSE06-D3(BJ)": -9.0, "rev-vdW-DF2": -7.1, "RPBE": null}, "spread_in_decades": 1.9}, {"celsius": 200, "log10_per_second": {"r²SCAN+rVV10": -4.1, "HSE06-D3(BJ)": -4.4, "rev-vdW-DF2": -2.9, "RPBE": null}, "spread_in_decades": 1.5}, {"celsius": 300, "log10_per_second": {"r²SCAN+rVV10": -1.2, "HSE06-D3(BJ)": -1.5, "rev-vdW-DF2": -0.2, "RPBE": null}, "spread_in_decades": 1.3}, {"celsius": 400, "log10_per_second": {"r²SCAN+rVV10": 0.9, "HSE06-D3(BJ)": 0.6, "rev-vdW-DF2": 1.7, "RPBE": null}, "spread_in_decades": 1.1}]}]}, "notes": ["HSE06-D3(BJ)'s exact exchange is on VASP's coarser grid (PRECFOCK = Fast). "], "states": {"about": "All of these are r²SCAN+rVV10's, unless a key names another method. An atom's number is its place in the cell, and a bonded neighbour is any atom within about 1.3 times the sum of the covalent radii, which at a saddle can be a mere contact. Energies count from the surface before the step, with any arriving gas far away. An imaginary wavenumber is from DFT's curvature along a direction that the optimiser's model gave, so its size is roughly a lower limit. Stiff vibrations are the harmonic ones above 1300 cm⁻¹, of the atoms around the reacting bonds alone. A slab's gap and edges are those of the whole thin slab at its k-points, surface states and underside included, so they aren't the material's own. Where a molecule has no bound empty level, its LUMO is a state of its box. The dipole is the whole cell's, and is positive where its positive end is on top. Bader's charges are from VASP's smooth valence density, in basins that critic2 found, and in tests lay up to 0.23 e from those of our DFT code (about 6% of Si's, and 10% of H's). ", "in_order": [{"state": "the surface before the step", "is": "a minimum", "lengths_Å": {"O82–H96": 0.96}, "stiff_vibrations_per_cm": [3811], "bonded_neighbours_Å": {"O69": "Zn73 1.88, Ga81 1.91, Ga84 1.94", "O82": "H96 0.96, Ga84 1.95, In63 2.11", "H96": "O82 0.96"}, "bader_charges_e": {"O69": -1.25, "O82": -1.3, "H96": 0.66}, "gap_eV": {"r²SCAN+rVV10": 1.87, "HSE06-D3(BJ)": 3.0}, "band_edges_from_the_vacuum_eV": {"r²SCAN+rVV10": {"highest_filled": -5.87, "lowest_empty": -4.0}, "HSE06-D3(BJ)": {"highest_filled": -6.69, "lowest_empty": -3.68}}, "dipole_e_Å": -0.35}, {"state": "the arriving gas", "is": "a molecule of GaC₆H₁₅", "lengths_Å": {"Ga106–C115": 1.97}, "stiff_vibrations_per_cm": [1433, 2995, 3031], "bonded_neighbours_Å": {"Ga106": "C115 1.97, C122 1.97, C108 1.97", "C115": "H119 1.10, H120 1.10, C114 1.53, Ga106 1.97"}, "bader_charges_e": {"Ga106": 1.21, "C115": -0.28}, "homo_lumo_gap_eV": {"r²SCAN+rVV10": 4.76, "HSE06-D3(BJ)": 5.5}}, {"state": "the adsorbed complex", "is": "a minimum off the path, the lowest that was found with the gas whole, which may lie at another site", "energy_eV": -1.58, "lengths_Å": {"Ga106–C115": 2.01, "Ga106–O66": 2.07, "Ga106–Ga81": 3.4}, "stiff_vibrations_per_cm": [1441, 2970, 3027, 3729], "bonded_neighbours_Å": {"O66": "H102 0.99, Ga81 1.82, Ga106 2.07", "Ga81": "O66 1.82, O79 1.84, O67 1.85, O69 1.89", "Ga106": "C122 1.99, C108 2.00, C115 2.01, O66 2.07", "C115": "H119 1.10, H120 1.10, C114 1.53, Ga106 2.01"}, "bader_charges_e": {"O66": -1.31, "Ga81": 1.89, "Ga106": 1.32, "C115": -0.26, "sum over the atoms from the gas": -0.06}, "gap_eV": {"r²SCAN+rVV10": 1.32, "HSE06-D3(BJ)": 2.2}, "dipole_e_Å": -0.51, "other_bonds_since_the_reactants": "O66–Ga106 formed"}, {"state": "the path's start", "is": "a minimum", "energy_eV": -1.39, "lengths_Å": {"H96–C115": 1.97, "Ga106–O82": 3.29, "O82–H96": 0.98, "Ga106–C115": 2.04, "Ga106–O69": 2.09}}, {"state": "the saddle", "is": "a saddle", "energy_eV": -0.98, "lengths_Å": {"H96–C115": 1.35, "Ga106–O82": 3.04, "O82–H96": 1.28, "Ga106–C115": 2.26, "Ga106–O69": 1.97}, "angles_deg": {"O82–H96–C115": 159, "Ga106–C115–H96": 68, "H96–O82–Ga106": 36, "C115–Ga106–O82": 56}, "imaginary_wavenumber_per_cm": 1025, "stiff_vibrations_per_cm": [1302, 1424, 1583, 2993, 3017], "bonded_neighbours_Å": {"O69": "Zn73 1.94, Ga81 1.95, Ga106 1.97, Ga84 2.12", "O82": "Ga84 1.86, In63 2.05", "H96": "C115 1.35", "Ga106": "O69 1.97, C108 1.98, C122 1.98, C115 2.26", "C115": "H120 1.10, H119 1.10, H96 1.35, C114 1.53, Ga106 2.26"}, "bader_charges_e": {"O69": -1.29, "O82": -1.23, "H96": 0.42, "Ga106": 1.38, "C115": -0.35}, "gap_eV": {"r²SCAN+rVV10": 1.83, "HSE06-D3(BJ)": 2.85}, "dipole_e_Å": -0.29}, {"state": "the path's end", "is": "a minimum", "energy_eV": -2.66, "lengths_Å": {"H96–C115": 1.1, "Ga106–O82": 1.94, "O82–H96": 2.9, "Ga106–C115": 4.37, "Ga106–O69": 2.02}, "stiff_vibrations_per_cm": [1399, 1485, 1490, 3018, 3083, 3102], "bonded_neighbours_Å": {"O69": "Zn73 1.92, Ga81 1.95, Ga106 2.02, Ga84 2.08", "O82": "Ga84 1.89, Ga106 1.94, In63 2.08", "H96": "C115 1.10", "Ga106": "O82 1.94, O69 2.02, C122 1.96, C108 1.98", "C115": "H119 1.09, H120 1.09, H96 1.10, C114 1.52"}, "bader_charges_e": {"O69": -1.29, "O82": -1.29, "H96": -0.05, "Ga106": 1.46, "C115": 0.11}, "gap_eV": {"r²SCAN+rVV10": 1.76, "HSE06-D3(BJ)": 2.64}, "dipole_e_Å": -0.4}, {"state": "the surface after the step", "is": "a minimum", "lengths_Å": {"Ga106–O82": 1.94, "Ga106–O69": 2.02}, "bonded_neighbours_Å": {"O69": "Zn73 1.92, Ga81 1.94, Ga106 2.02, Ga84 2.11", "O82": "Ga84 1.89, Ga106 1.94, In63 2.07", "Ga106": "O82 1.94, O69 2.02, C122 1.96, C108 1.98"}, "bader_charges_e": {"O69": -1.29, "O82": -1.29, "Ga106": 1.46}, "gap_eV": {"r²SCAN+rVV10": 1.75, "HSE06-D3(BJ)": 2.63}, "band_edges_from_the_vacuum_eV": {"r²SCAN+rVV10": {"highest_filled": -5.86, "lowest_empty": -4.11}, "HSE06-D3(BJ)": {"highest_filled": -6.44, "lowest_empty": -3.81}}, "dipole_e_Å": -0.41}, {"state": "the leaving gas", "is": "a molecule of C₂H₆", "lengths_Å": {"H96–C115": 1.09}, "stiff_vibrations_per_cm": [1403, 1495, 1497, 3023, 3089, 3093], "bonded_neighbours_Å": {"H96": "C115 1.09", "C115": "H120 1.09, H119 1.09, H96 1.09, C114 1.52"}, "bader_charges_e": {"H96": -0.07, "C115": 0.11}, "homo_lumo_gap_eV": {"r²SCAN+rVV10": 8.34, "HSE06-D3(BJ)": 8.75}}]}, "structures": {"about": "Positions in Å of the reacting groups and the atoms that hold them, with the vacuum along +z. The slab is periodic in its plane, so two bonded atoms may be printed a cell apart. The minima and saddles are r²SCAN+rVV10's.", "the path's start": "In63 12.39 2.56 16.11; O69 10.21 6.65 17.07; Zn73 10.27 8.42 16.28; Ga81 8.38 6.37 16.49; O82 11.85 4.32 17.13; Ga84 11.02 5.33 15.74; H96 11.51 4.43 18.03; Ga106 10.56 6.58 19.13; C107 13.51 6.81 18.61; C108 12.29 7.56 19.17; H109 14.43 7.39 18.67; H110 13.68 5.87 19.15; H111 13.37 6.54 17.55; H112 12.16 8.51 18.63; H113 12.49 7.85 20.21; C114 9.26 3.83 19.07; C115 10.43 4.62 19.68; H116 9.46 3.53 18.04; H117 9.04 2.91 19.63; H118 8.34 4.43 19.05; H119 10.23 4.78 20.74; H120 11.34 4.00 19.70; C121 8.39 8.73 19.69; C122 8.91 7.33 19.97; H123 9.14 9.50 19.90; H124 8.06 8.83 18.64; H125 7.51 8.99 20.29; H126 8.10 6.60 19.79; H127 9.13 7.25 21.05", "the saddle": "In63 12.37 2.57 16.16; O69 10.23 6.65 17.09; Zn73 10.28 8.39 16.22; Ga81 8.40 6.35 16.48; O82 11.76 4.27 17.14; Ga84 11.05 5.25 15.73; H96 11.24 4.50 18.28; Ga106 10.77 6.47 18.98; C107 13.75 6.44 18.43; C108 12.60 7.21 19.08; H109 14.71 6.95 18.54; H110 13.86 5.44 18.87; H111 13.58 6.30 17.36; H112 12.53 8.22 18.65; H113 12.82 7.37 20.15; C114 9.32 3.58 19.03; C115 10.62 4.27 19.45; H116 9.48 3.00 18.11; H117 8.95 2.89 19.80; H118 8.52 4.30 18.83; H119 10.49 4.76 20.43; H120 11.41 3.53 19.66; C121 8.62 8.42 19.83; C122 9.21 7.03 20.07; H123 9.37 9.20 19.97; H124 8.21 8.50 18.81; H125 7.80 8.64 20.51; H126 8.43 6.28 19.95; H127 9.54 6.95 21.12", "the path's end": "In63 12.30 2.63 16.17; O69 10.31 6.66 17.01; Zn73 10.28 8.42 16.23; Ga81 8.45 6.37 16.52; O82 11.66 4.35 17.14; Ga84 11.01 5.28 15.62; H96 9.73 2.56 18.37; Ga106 11.36 5.74 18.46; C107 14.25 6.26 17.94; C108 13.02 6.81 18.64; H109 15.11 6.94 18.00; H110 14.58 5.31 18.39; H111 14.07 6.09 16.87; H112 12.78 7.81 18.26; H113 13.23 6.95 19.71; C114 7.58 2.25 18.33; C115 8.95 2.13 19.00; H116 7.53 1.69 17.39; H117 6.79 1.85 18.97; H118 7.33 3.29 18.12; H119 8.97 2.66 19.95; H120 9.21 1.09 19.20; C121 9.51 6.77 20.39; C122 9.96 5.43 19.81; H123 10.33 7.31 20.86; H124 9.09 7.42 19.61; H125 8.72 6.65 21.14; H126 9.11 4.92 19.33; H127 10.32 4.76 20.60"}, "run_times": ["search for the step's paths with the learned potential PET-MAD and D3(BJ) (127 atoms): 5,021 s on 16 vCPUs (AMD EPYC).", "first guesses at the step's saddles with the learned potential PET-MAD and D3(BJ) (127 atoms): 565 s on 16 vCPUs (AMD EPYC).", "searches for saddles and their ends with a learned potential, and not DFT, 3 runs (127 atoms): 27 to 277 s each on one shared H100.", "turning groups about their bonds, with no energies: 3 s on 4 vCPUs (AMD EPYC).", "relaxations with a learned potential, and not DFT, 2 runs (119 to 127 atoms): 33 to 57 s each on one shared H100.", "checks of the proposed structures with the learned potential PET-MAD and D3(BJ), 2 runs (127 atoms): 48 to 205 s each on 8 vCPUs (AMD EPYC).", "r²SCAN+rVV10 relaxation in VASP, with the learned potential PET-MAD choosing the steps, 11 runs (105 to 127 atoms): 792 to 2,692 s each on 32 vCPUs (AMD EPYC, Intel Xeon).", "r²SCAN+rVV10 single point in VASP, after a rough start in RPBE, 14 runs (105 to 127 atoms): 635 to 1,240 s each on 32 vCPUs (AMD EPYC, Intel Xeon).", "r²SCAN+rVV10 relaxation of a molecule in VASP, with the learned potential PET-MAD choosing the steps, 4 runs (8 to 22 atoms): 107 to 7,018 s each on 8 vCPUs (AMD EPYC).", "r²SCAN+rVV10 single point of a molecule in VASP, after a rough start in RPBE, 3 runs (8 to 22 atoms): 107 to 327 s each on 8 vCPUs (AMD EPYC).", "r²SCAN+rVV10 search for saddles and their ends in VASP, with the learned potential PET-MAD choosing the steps (127 atoms): 33,331 s on 32 vCPUs (AMD EPYC).", "search for the lowest product with the learned potential PET-MAD and D3(BJ) (127 atoms): 1,088 s on 16 vCPUs (AMD EPYC).", "rev-vdW-DF2 single point in VASP, after a rough start in RPBE, 6 runs (105 to 127 atoms): 769 to 1,593 s each on 16 vCPUs (AMD EPYC).", "RPBE single point in VASP, after a rough start in RPBE, 6 runs (105 to 127 atoms): 434 to 844 s each on 16 vCPUs (AMD EPYC, Intel Xeon).", "HSE06-D3(BJ) single point in VASP, after a rough start in RPBE, 6 runs (105 to 127 atoms): 1,130 to 1,747 s each on 32 vCPUs (AMD EPYC, Intel Xeon).", "rev-vdW-DF2 single point of a molecule in VASP, after a rough start in RPBE, 2 runs (8 to 22 atoms): 46 to 172 s each on 8 vCPUs (AMD EPYC).", "RPBE single point of a molecule in VASP, after a rough start in RPBE, 2 runs (8 to 22 atoms): 42 to 83 s each on 8 vCPUs (AMD EPYC).", "HSE06-D3(BJ) single point of a molecule in VASP, after a rough start in RPBE, 2 runs (8 to 22 atoms): 57 to 109 s each on 8 vCPUs (AMD EPYC).", "r²SCAN+rVV10 force constants by finite differences in VASP, 5 runs (105 to 127 atoms): 9,661 to 22,043 s each on 32 vCPUs (AMD EPYC, Intel Xeon).", "r²SCAN+rVV10 force constants by finite differences in VASP, 2 runs (8 to 22 atoms): 2,114 to 4,915 s each on 8 vCPUs (AMD EPYC)."]}